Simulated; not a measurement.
{"formula": "MoS2", "space_group": "R3m", "property": "infrared spectrum", "method": {"name": "r²SCAN+rVV10, from the harmonic vibrations at Γ and the Born charges, with the response to a field in r²SCAN", "program": "dft", "known_error": "In our tests of r²SCAN on 200 measured infrared and Raman lines of 41 crystals, half of the frequencies were within 1.6% and nine in ten within 7%, soft ones worst, but no intensity was compared with a measurement."}, "notes": ["By symmetry, the optical modes are 2A1 + 2E, seen in both Raman and infrared spectra.", "The lines are at their harmonic, transverse frequencies. Stability away from Γ wasn't calculated. Intensities are areas, averaged over directions and for a mole of the formula as it's written. A relative one has the largest as 100. Brackets give the direction of the field that is absorbed. Only the main shares of the kinetic energy are given. A line with no motion named may still stretch bonds."], "caution": "The crystal's structure or ground state is in some doubt; see the notes after the results.", "values": {"infrared_active_lines": 4, "strongest_line_cm-1": 384, "its_intensity_km_per_mol": 37.0, "total_intensity_km_per_mol": 43.9, "highest_polar_longitudinal_frequency_cm-1": 471, "lines": [{"frequency_cm-1": 288, "symmetry": "E (⊥ c)", "relative_intensity": 0, "raman_active": true, "kinetic_energy": "S 100%"}, {"frequency_cm-1": 384, "symmetry": "E (⊥ c)", "relative_intensity": 100, "raman_active": true, "kinetic_energy": "S 60%, Mo 40%"}, {"frequency_cm-1": 416, "symmetry": "A1 (∥ c)", "relative_intensity": 0, "raman_active": true, "kinetic_energy": "S 100%"}, {"frequency_cm-1": 469, "symmetry": "A1 (∥ c)", "relative_intensity": 18, "raman_active": true, "kinetic_energy": "S 60%, Mo 40%", "motion": "stretches Mo–S"}]}, "structure": {"cell": {"a": 3.175, "c": 18.585}, "sites": [["Mo", "3a", 0, 0, 0], ["S", "3a", 0, 0, 0.2497], ["S", "3a", 0, 0, 0.417]], "relaxed_in": "r²SCAN+rVV10", "starting_structure": "a measured one from the Crystallography Open Database"}, "ground_state": {"method": "r²SCAN+rVV10", "program": "dft", "energy_above_hull_meV_per_atom": 0, "magnetic_order": "none"}, "notes_on_the_results": {"notes": ["The Born charges, as means over directions and each element's atoms, are −0.74 for Mo and 0.37 for S.", "The remaining notes are on the crystal's structure and ground state.", "At its size, the gap in r²SCAN+rVV10 is typically 20 to 40% too narrow, by our tests, and can be under half the real one."]}, "run_times": {"this_property": ["r²SCAN+rVV10 finite-difference Γ-point phonons with their ground state (3 atoms, 338 k-points): 97 s on 4 vCPUs (AMD EPYC).", "r²SCAN DFPT permittivity and Born charges with their ground state (3 atoms, 338 k-points, 2,704-point k-mesh for the field's response in a reduced basis): 88 s on 16 vCPUs (AMD EPYC).", "Together these used 30 vCPU-minutes."]}}